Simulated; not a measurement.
{"formula": "CaLa2Cr2Ti2O12", "space_group": "C2", "property": "effective masses", "method": {"name": "r²SCAN+U without spin–orbit coupling or phonons, as the bare bands' conductivity masses, averaged over each edge's carriers at 300 K", "program": "The DFT code and BoltzTraP2 26.3.1"}, "notes": ["A carrier's mass is the harmonic mean over directions.", "The distance to the next band is the least at one k-point, among the states within 0.1 eV of the edge.", "The moments are held in their order, which a real crystal may have lost at 300 K. Another order, even of nearly the same energy, can halve or double a heavy mass.", "Values are capped at 50 mₑ. A heavier mass is only rough, and the interpolation's noise can make it far too light.", "The calculated cell is nearly 4 copies of a smaller one. That folds the bands, so the next band can be the same one, brought from another wavevector.", "These masses can depend strongly on the U, and with the same U two codes differed by a quarter in one of our tests. Real carriers in such a crystal may hop as small polarons, which are left out.", "The remaining notes are on the crystal's structure and ground state.", "r²SCAN+U can choose the wrong magnetic order, or give one to a crystal that really has none."], "caution": "Some of these results are doubtful; see the notes after them.", "values": {"electron_mass_mₑ": 0.87, "electron_masses_by_direction_mₑ": {"at 18° from c": 0.55, "at 18° from the normal to the bc plane": 0.61, "along b": "over 50"}, "electron_density_of_states_mass_mₑ": 1.9, "effective_density_of_conduction_states_at_300_K_per_cm3": 6.7e+19, "distance_to_the_next_conduction_band_of_its_spin_eV": 0.86, "hole_mass_mₑ": 4.6, "hole_masses_by_direction_mₑ": {"along b": 2.9, "along a": 3.8, "along c": 26}, "hole_density_of_states_mass_mₑ": 6.0, "effective_density_of_valence_states_at_300_K_per_cm3": 3.6e+20, "distance_to_the_next_valence_band_of_its_spin_eV": 0.0}, "structure": {"cell": {"a": 7.53, "b": 7.794, "c": 7.57, "beta": 90.04}, "sites": [["Ca", "2a", 0, 0, 0], ["La", "2a", 0, 0.5025, 0], ["La", "2b", 0, 0.9914, 0.5], ["Cr", "4c", 0.2481, 0.7469, 0.7468], ["Ti", "4c", 0.2479, 0.2474, 0.7432], ["O", "4c", 0.0036, 0.7347, 0.7155], ["O", "4c", 0.0049, 0.2585, 0.2032], ["O", "4c", 0.2079, 0.7483, 0.9959], ["O", "4c", 0.2117, 0.2474, 0.4945], ["O", "4c", 0.2236, 0.9987, 0.7602], ["O", "4c", 0.2262, 0.9969, 0.2389]], "relaxed_in": "r²SCAN+U (U = 1 eV on Cr and 1.4 eV on Ti)", "starting_structure": "a calculated one from the Alexandria database"}, "ground_state": {"method": "r²SCAN+U", "program": "dft", "energy_above_hull_meV_per_atom": 97, "magnetic_order": "antiferromagnetic"}, "notes_on_the_results": {"notes": ["Electrons: 0.55 mₑ at 18° from c, 0.61 at 18° from the normal to the bc plane and 520 along b, with a harmonic mean of 0.87. Their density-of-states mass, with all bands and valleys, is 1.93 mₑ. At the edge's own wavevector, the next band of its spin lies 0.99 eV higher. Among the states within 0.1 eV of the edge, that vertical distance falls to about 0.86 eV.", "The gap of these bands, 0.33 eV, is well under HSE06's, 1.75, but HSE06 can overstate the gaps of such compounds, so either may be the nearer.", "The real crystal may be a metal, without these band edges.", "The remaining notes are on the crystal's structure and ground state.", "The crystal's relaxation began in space group P1 with 19 atoms in the primitive cell, and ended within 0.03 Å of the higher symmetry of space group C2.", "In our tests on oxides of tetravalent or pentavalent Cr, so narrow a gap in r²SCAN with a U was typically a quarter of HSE06's. So it may be several times too narrow, though the only one that we could set against measurement was too wide."], "on_the_method": {"known_error": "We have no test on magnets or on bands as narrow as its holes', whose masses depend strongly on the functional and the U, and whose real carriers often hop as small polarons."}}, "run_times": {"this_property": ["r²SCAN+U single point with band energies, 8 runs (38 atoms, 96 k-points, spin-polarised): from 94 s (bands at 1 k-point) to 7.6 min (bands at 295 k-points) on 16 vCPUs (AMD EPYC), summing to 40 min.", "BoltzTraP2, band interpolation and Boltzmann transport (38 atoms, 12 bands, 588 irreducible k-points): 7 s on 4 vCPUs (AMD EPYC).", "Together these used 11 vCPU-hours."]}}